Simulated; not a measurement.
{"formula": "Sb2S6O21", "space_group": "P-1", "property": "point defect", "of": {"defect": "interstitial Li"}, "method": {"name": "r²SCAN+rVV10 supercell at one k-point, searched from several starting structures in PBEsol, corrected for its size, and set against HSE06's band edges", "program": "VASP 6.6.1, with our DFT code for the band edges and the permittivity, and pydefect 0.10.1 for the correction", "known_error": "This sort of defect wasn't checked systematically, but donors' levels deeper than 0.1 eV were 0.4 eV from measured ones on average, and anion vacancies' 0.6 eV; formation energies were 0.5 eV off for Schottky and Frenkel pairs, nearly all in halides, and a like calculation of neutral oxygen vacancies was 0.8 eV off."}, "notes": ["Charges from +1 to −1 were calculated, in a supercell of 116 atoms whose images lie 11.1 Å apart. There, at one mean-value k-point, away from Γ, VASP relaxed six defect structures with PBEsol, and then, with r²SCAN+rVV10, the best at each charge that the defect held. A relaxation stops, often at its first step in the second functional, once it is predicted to gain under 4 meV more in the first or 8 meV in the second, and that gain is counted. One that runs out of steps may have up to 50 meV left. The size correction (after Kumagai and Oba) uses a static permittivity of 7 to 22 by axis.", "Only its likeliest places were calculated, so a lower one may have been missed. Only the nearest neighbours are listed, so longer bonds may be left out.", "The remaining notes are on the crystal's structure and ground state.", "The gap in r²SCAN+rVV10 is typically 20 to 30% too narrow, by our tests.", "With spin–orbit coupling a gap in r²SCAN+rVV10 is usually too narrow, so it needn't be nearer the real one than the gap without."], "caution": "Some of these results are doubtful; see the notes after them.", "structure": {"cell": {"a": 6.625, "b": 9.602, "c": 12.172, "alpha": 87.78, "beta": 83.79, "gamma": 83.77}, "sites": [["Sb", "2i", 0.211, 0.4079, 0.2856], ["Sb", "2i", 0.2356, 0.0819, 0.7436], ["S", "2i", 0.0878, 0.3231, 0.9243], ["S", "2i", 0.1097, 0.7005, 0.4563], ["S", "2i", 0.2863, 0.0247, 0.2078], ["S", "2i", 0.3464, 0.4357, 0.7556], ["S", "2i", 0.4301, 0.8091, 0.9096], ["S", "2i", 0.4722, 0.7721, 0.5469], ["O", "2i", 0.0026, 0.2937, 0.4357], ["O", "2i", 0.0548, 0.3405, 0.0404], ["O", "2i", 0.0667, 0.6255, 0.1454], ["O", "2i", 0.0818, 0.8239, 0.3876], ["O", "2i", 0.0891, 0.5694, 0.4009], ["O", "2i", 0.1129, 0.9655, 0.176], ["O", "2i", 0.1753, 0.1752, 0.8983], ["O", "2i", 0.2331, 0.5619, 0.7216], ["O", "2i", 0.2485, 0.1334, 0.2879], ["O", "2i", 0.272, 0.8993, 0.8556], ["O", "2i", 0.287, 0.4109, 0.8865], ["O", "2i", 0.299, 0.311, 0.7024], ["O", "2i", 0.3269, 0.8427, 0.6272], ["O", "2i", 0.3511, 0.6753, 0.4738], ["O", "2i", 0.3797, 0.7828, 0.0238], ["O", "2i", 0.3799, 0.092, 0.0929], ["O", "2i", 0.4093, 0.1442, 0.5287], ["O", "2i", 0.4009, 0.3499, 0.4057], ["O", "2i", 0.4305, 0.562, 0.2495], ["O", "2i", 0.448, 0.9139, 0.2375], ["O", "2i", 0.4889, 0.311, 0.1562]], "relaxed_in": "r²SCAN+rVV10", "starting_structure": "a measured one from the Crystallography Open Database"}, "values": {"stable_charges": null, "transition_levels": null, "formation_energy_with_fermi_level_at_valence_band_top_eV": null, "formation_energy_with_fermi_level_in_mid_gap_eV": null}, "ground_state": {"method": "r²SCAN+rVV10", "program": "our DFT code", "energy_above_hull_meV_per_atom": 0, "magnetic_order": "none"}, "notes_on_the_results": {"notes": ["The band edges are HSE06's, by our DFT code, 6.0 eV apart. Aligned by the mean electrostatic potential, HSE06's valence-band top lies 0.66 eV below r²SCAN+rVV10's, and its conduction-band bottom 0.37 eV above r²SCAN+rVV10's, whose gap is 4.95 eV with the supercell's settings. These values leave out spin–orbit coupling, which narrows the ground state's gap by 0.16 eV. Unless it is said below, a deep level stays put while those edges move, so its depth changes by that edge's shift.", "The defect's levels aren't settled, since at a charge of −1 the whole cell rearranged. Started from the same rearrangement, the perfect supercell gains nothing that matters in PBEsol, so the rearrangement is the defect's own, and reaches too far for this cell.", "The study goes on without counting those runs of the defect, so none of the numbers below is settled. That leaves no calculated state at a charge of −1, though one there may be stable. It may lie far lower, so any formation energy below may be far too high, and any charge beyond those that were calculated is a guess. As the Fermi level rises through the gap, the defect's charge goes from +1 to 0. (+1/0) lies 4.56 eV above the valence-band top and 1.41 eV below the conduction-band bottom. A missing state could only deepen the donor level.", "At a charge of +1, it has 3 O at 1.90 to 1.99 Å. At a charge of 0, with one unpaired electron and 77% of the atoms' spin on one Sb, it has 3 O at 1.90 Å, and one Sb atom has moved 0.9 Å away from it.", "Formation energy, not settled: 1.29 eV with the Fermi level in mid-gap (−1.69 eV at the valence-band top and 2.87 eV at the conduction-band bottom), under the conditions of growth that favour the defect most, with a chemical potential, counted from the element at 0 K, of −4.39 eV for Li, in equilibrium with solid Sb₂(SO₄)₃ from OQMD, solid SO₂ from the Materials Project and solid Li₂S₂O₇ from the Materials Project. Where the energy is below zero, the defect would form until it had moved the Fermi level.", "At a charge of 0 the defect can capture a hole from the valence-band top, which frees 4.56 eV. Its luminescence isn't settled, since its levels aren't, so these numbers are only for information. The atoms then move, by 9.6 amu^½ Å in mass-weighted distance, and give 2.12 eV to phonons, so the emission peaks at 2.45 eV. Of that relaxation, 0.38 eV is the correction for the cell's size, mostly for the ions' polarisation beyond it. The motion and its forces are only those within the cell. By the forces that set off that motion, the phonons' mean energy is 48 meV, and so the Huang–Rhys factor is 44. That makes the band 0.75 eV wide at half its height in the cold, and 0.88 eV at 300 K. The two states' parabolas cross 0.71 eV up, which is the classical barrier to capture without light. Any error in HSE06's gap passes into these energies.", "At a charge of −1 at least one starting structure didn't settle, or rearranged the whole cell, and is left out.", "These further numbers aren't settled. A state at a charge of −1 isn't counted, since the whole cell rearranged. If it is counted, then by r²SCAN+rVV10's own states, at +1, 0 and −1, (+1/−1) lies 2.76 eV below the conduction-band bottom.", "The remaining notes are on the crystal's structure and ground state.", "The ground state's band edges weren't searched for again with spin–orbit coupling, so its gap with that may be too wide."]}, "run_times": {"this_property": ["Our DFT code, r²SCAN single point, 2 runs (58 atoms): 12 s (12 k-points) and 37 s (60 k-points) on 16 vCPUs (AMD EPYC).", "Our DFT code, r²SCAN single point with band energies, 3 runs (58 atoms): from 29 s (30 k-points, bands at 4 k-points) to 54 s (12 k-points, bands at 87 k-points) on 16 vCPUs (AMD EPYC), summing to 2.1 min.", "Our DFT code, HSE06 single point with band energies (58 atoms, 8 k-points, bands at 4 k-points): 6.4 min on 32 vCPUs (AMD EPYC).", "Our DFT code, r²SCAN DFPT Γ-point phonons, permittivity and Born charges with their ground state (58 atoms, 12 k-points, further k-points of its own for the field's response): 4.3 min on 16 vCPUs (AMD EPYC).", "pydefect, finite-size charge corrections, 9 runs: 2 to 3 s each on 4 vCPUs (AMD EPYC), summing to 25 s.", "Its runs, timed or not, include those on the perfect crystal, and any on an element, but not those behind its hull of competing phases."]}}